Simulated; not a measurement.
{"formula": "CsRbK2OBr2", "space_group": "I4mm", "property": "electric field gradients and quadrupole couplings", "method": {"name": "r²SCAN+rVV10", "program": "dft", "known_error": "In our tests on 74 crystals, 83 quadrupole couplings of various elements lay typically 10% from the measured ones, and within 25% four times in five, though small ones can be far off."}, "notes": ["The gradients are for atoms at rest. Vzz is the tensor's principal value of largest size. A coupling is the size of eQVzz/h, for the isotope's tabulated quadrupole moment Q (Stone, IAEA, INDC(NDS)-0833, 2021). A site's number counts its element's sites in the structure's order.", "The remaining notes are on the crystal's structure and ground state.", "The gap in r²SCAN+rVV10 is typically 20 to 30% too narrow, by our tests."], "values": {"sites": {"Cs": {"Vzz_1e21_V_per_m2": -12.7, "asymmetry": 0.0, "isotope": "133Cs", "quadrupole_coupling_size_MHz": 1.05, "highest_NQR_line_MHz": 0.226}, "Rb": {"Vzz_1e21_V_per_m2": -8.72, "asymmetry": 0.0, "isotope": "87Rb", "quadrupole_coupling_size_MHz": 28.1, "highest_NQR_line_MHz": 14.1}, "K": {"Vzz_1e21_V_per_m2": -8.71, "asymmetry": 0.14, "isotope": "39K", "quadrupole_coupling_size_MHz": 12.7, "highest_NQR_line_MHz": 6.37}, "O": {"Vzz_1e21_V_per_m2": -0.25, "asymmetry": 0.0, "isotope": "17O", "quadrupole_coupling_size_MHz": 0.158, "highest_NQR_line_MHz": 0.047}, "Br1": {"Vzz_1e21_V_per_m2": 0.43, "asymmetry": 0.0, "Vzz_axis": "along c (towards a neighbouring Rb)", "isotope": "79Br", "quadrupole_coupling_size_MHz": 3.21, "highest_NQR_line_MHz": 1.61}, "Br2": {"Vzz_1e21_V_per_m2": -2.91, "asymmetry": 0.0, "Vzz_axis": "along c (towards a neighbouring Cs)", "isotope": "79Br", "quadrupole_coupling_size_MHz": 21.7, "highest_NQR_line_MHz": 10.8}}}, "structure": {"cell": {"a": 5.19, "c": 17.377}, "sites": [["Cs", "2a", 0, 0, 0], ["Rb", "2a", 0, 0, 0.3116], ["K", "4b", 0, 0.5, 0.1569], ["O", "2a", 0, 0, 0.1582], ["Br", "2a", 0, 0, 0.5208], ["Br", "2a", 0, 0, 0.7882]], "relaxed_in": "r²SCAN+rVV10", "starting_structure": "a calculated one from the Open Quantum Materials Database"}, "ground_state": {"method": "r²SCAN+rVV10", "program": "dft", "energy_above_hull_meV_per_atom": 4, "magnetic_order": "none"}, "notes_on_the_results": {"notes": ["By Löwdin's projections, Br1's p orbital along the axis of Vzz holds 1.89 electrons, and the two across it 1.84 each on average; Br2's p orbital along the axis of Vzz holds 1.89 electrons, and the two across it 1.91 each on average. These counts move charge from anions to cations, so they compare only between sites with like neighbours, and to about 0.03 electron. In our tests an imbalance of under 0.2 electron followed the gradient poorly."]}, "run_times": {"this_property": ["r²SCAN+rVV10 single point with electric field gradients (7 atoms, 147 k-points): 20 s on 4 vCPUs (Intel Xeon).", "r²SCAN+rVV10 single point (7 atoms, 147 k-points): 18 s on 4 vCPUs (AMD EPYC).", "Together these used 2.5 vCPU-minutes."]}}